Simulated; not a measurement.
{"formula": "Na3Ca2TcO6", "space_group": "C2/m", "property": "refractive index and optical absorption", "method": {"name": "r²SCAN by independent particles, moved to HSE06's gap, without excitons, local fields, phonons or spin–orbit coupling", "program": "dft", "known_error": "We have no test on magnets, and in our tests on 54 other crystals with direct gaps over 1.2 eV, it missed the refractive index measured below the gap by 3% on average."}, "notes": ["The onsets share the error of HSE06's gap. In our one test on a magnet of a 4d or 5d metal HSE06's gap was about 2 eV wider than the measured one, and in 44 magnetic insulators of 3d metals it missed by 0.7 eV on average.", "Coordinates of k are in the reciprocal axes of the conventional cell.", "The remaining notes are on the crystal's structure and ground state.", "r²SCAN can choose the wrong magnetic order, or give one to a crystal that really has none."], "caution": "Some of these results are doubtful; see the notes after them.", "values": {"refractive_index_at_long_wavelengths": 2.06, "electronic_permittivity": 4.26, "refractive_index_at_589_nm": 1.19, "refractive_index_at_589_nm_by_polarisation": {"at 36° from a": 0.93, "at 46° from c": 0.93, "at 28° from b": 1.76}, "birefringence_at_long_wavelengths": 0.221, "birefringence_at_589_nm": 0.834, "abbe_number": null, "onset_of_direct_absorption_at_1_per_μm_eV": 1.76, "onset_above_band_gap_eV": 0.01, "onset_of_direct_absorption_at_10_per_μm_eV": 1.82, "direct_absorption_at_589_nm_per_μm": 14, "efficiency_of_an_ideal_solar_cell_0.5_μm_thick_by_direct_absorption_percent": 14.2}, "structure": {"cell": {"a": 5.665, "b": 9.836, "c": 5.725, "beta": 109.38}, "sites": [["Na", "2a", 0, 0, 0], ["Na", "4g", 0, 0.3376, 0], ["Ca", "4h", 0, 0.168, 0.5], ["Tc", "2d", 0, 0.5, 0.5], ["O", "4i", 0.2821, 0, 0.7042], ["O", "8j", 0.2179, 0.3539, 0.7146]], "relaxed_in": "r²SCAN", "starting_structure": "a calculated one from the Alexandria database"}, "ground_state": {"method": "r²SCAN", "program": "dft", "energy_above_hull_meV_per_atom": 1, "magnetic_order": "ferromagnetic", "kind_of_order_is_decided_in_this_method": false}, "notes_on_the_results": {"notes": ["Every transition is moved up by 1.36 eV, which makes the least direct gap 1.76 eV, as in HSE06. That is also its band gap, to within 0.02 eV.", "The transition across r²SCAN's least direct gap, at the zone-boundary point k = (0.5, 0.5, 0), is forbidden or nearly so: its Kane energy 2|p|²/m is under 0.01 eV. No transition at that point up to 3.0 eV higher has a mean Kane energy of 1 eV. But absorption is strong just above that gap, so the transition across the least direct gap doesn't describe the edge.", "The polarisations' onsets lie close together: their spread, from where one reaches 1 per μm to where all do, is 0.05 eV.", "Up to 9 eV, the mean ε₂, smoothed by 0.1 eV, has 5 peaks, of which the lowest in energy and the most prominent are 4.2 at 1.9 eV, 2.4 at 4.6 eV, 5.0 at 5.3 eV and 4.7 at 7.6 eV.", "Light of 589 nm lies above the direct gap, so the index there is the real part of a complex one, which we haven't tested and which can change fast with the wavelength. The mean index doesn't rise from 656 nm to 486, where it is 2.67 and 1.89, so it has no Abbe number.", "The mean indices, the absorption, its onsets and the efficiency are from n and k averaged over the three principal polarisations, whose permittivities are the eigenvalues of the complex tensor. The electronic permittivity is the mean of those eigenvalues in the static limit, and so needn't be the mean index squared. At 589 nm the three polarisations have indices of 0.79, 1.02 and 1.75, and coefficients 4πk/λ of 8.7, 31 and 0.87 per μm. The principal polarisations aren't all linear here, so their indices differ from those of linear ones, which give the birefringence. Where the polarisations differ much, a real film or powder can be far from their mean, depending on its grains' size and orientation. Strong transitions at lower photon energies push at least one polarisation's ε₁ near or below zero there. Local fields and those transitions' lifetimes would move and weaken that resonance, so the values at this wavelength are only rough.", "Sunlight (AM1.5G) offers 21.1 mA/cm² above the band gap of 1.75 eV, of which a film 500 nm thick on a mirror, with no reflection at its front, absorbs 10.7. With only the radiative loss of a perfect absorber with that gap, a film's efficiency would be 14.2%. That is as uncertain as the absorption near the edge.", "The shift exceeds the gap that it corrects, so the strength of the absorption near the edge is uncertain. Where that absorption is strong, the index is uncertain too, even at long wavelengths. In a magnet one shift for all transitions is crude, and those within an ion's own shell, which colour many such crystals, are missing. Its magnetic order, with its orbitals, has less symmetry than the given structure, and so adds to any difference between polarisations. Domains, or warmth, would average that part out.", "HSE06 can hold up moments and open a false gap in a compound of a 4d or 5d metal that is really a metal, as many ruthenates and molybdates are.", "The remaining notes are on the crystal's structure and ground state.", "The magnetic order is undecided, since the lowest states are too close to rank with confidence.", "The gap depends on the order: in r²SCAN and on the same k-points, another state, with opposed spins and no net moment, has a gap that is 0.13 eV wider.", "A distortion to a lower symmetry shifts atoms by up to 0.04 Å, which is averaged out in the structure that is given.", "Without a U, the gap in r²SCAN of a compound with moments on an open d shell can be several times too narrow."]}, "run_times": {"this_property": ["HSE06 single point with band energies (12 atoms, 4×4×4 k-mesh, bands at 5 k-points, spin-polarised): 62 s on 16 vCPUs (Intel Xeon).", "r²SCAN single point with independent-particle optics (12 atoms, 294 k-points, 100 bands, k·p interpolation between the k-points, spin-polarised): 40 s on 16 vCPUs (AMD EPYC).", "r²SCAN single point with independent-particle optics (12 atoms, 294 k-points, 1 k-point for the optics, 30 empty bands, spin-polarised): 26 s on 16 vCPUs (AMD EPYC).", "Together these used 34 vCPU-minutes."]}}